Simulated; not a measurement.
{"compound": "Cr(tBu-dad)2", "formula": "C20H40CrN4", "g_per_mol": 388.6, "ligands_with_charges_guessed_from_their_bond_lengths": {"tBu-dad": "CC(C)(C)N=CC=NC(C)(C)C, bound 1 by 2 N, 1 by 2 C and 2 N"}, "crystal": "The start is a measured structure (at 100 K, Knisley et al., 2011, doi:10.1021/om200626w; COD 4065213). As it's used here, it's in P-1 and is made of molecules, with 4 C20H40CrN4 in a primitive cell.", "method": "Plane-wave PAW DFT in VASP 6.6.1, at 520 eV, without spin–orbit coupling. rev-vdW-DF2 relaxed the crystal, with its cell and in its starting symmetry unless a mode at Γ proved clearly unstable, and the free molecule. r²SCAN-D4, r²SCAN+rVV10 and, in all but the dearest crystals, PBE0-D4 are single points on those structures. The compound is taken to stay this crystal and to evaporate whole: melting, other crystal forms, the loss of a ligand and decomposition weren't calculated, so a value doesn't show that it can be sublimed. Each molecule is in a cube that keeps it over 9 Å from its images, with a dipole correction. The crystal's k-mesh is 2×2×1 for its energies, in a primitive cell of 11.2×13.9×14.3 Å, and repeats over at least 10.5 Å for its relaxation. PBE0's exact exchange is cut off at 7 Å in both phases. No larger or smaller molecule was tried in the vapour. Its vibrations weren't calculated, so it has no vapour pressure, and the crystal's stability is untested.", "known_errors": ["In a check against measurements, rev-vdW-DF2 met our marks for enthalpies and temperatures, but missed our mark for changes between like compounds. They're mostly halides, carbonyls, cyclopentadienyls and β-diketonates, with no amide or alkoxide. Some vibrations, single points and gases' shapes were redone after its first scores.", "On 69 measured crystals the enthalpy's mean error was 13% in rev-vdW-DF2, 13% in r²SCAN-D4, 19% in r²SCAN+rVV10 and 11% in PBE0-D4, with biases of +8%, +3%, +17% and +3%. Part of that is the measurements', as two of one compound differ by 13% on average, in the 39 that have several. In rev-vdW-DF2 the change between 92 like pairs was off by 14 kJ/mol (81% of its mean size), with the right sign in 40 of the 53 changes of 10 kJ/mol or more.", "On 29, the kelvins at which a measured pressure is reached were off by 8%, 12%, 8% and 12%, in that order of methods, and the pressures by a mean 1.0, 1.6, 1.0 and 1.7 powers of ten. For the 16 metal-organics, hypothetical packings included, log10 of the calculated pressure over the measured one averaged +1.2, +1.9, +0.1 and +2.4, and 9 M(acac)3's entropies of sublimation were 12 to 20% too high, which r²SCAN+rVV10's high enthalpies offset.", "Hypothetical packings were off by 24% in 25 enthalpies and 15% in 6 temperatures, in rev-vdW-DF2. The worst temperature, ZrBr4's, was off by -44%.", "A second DFT program, our DFT code, repeated 44 early crystals' static energies on the same structures. It differed by a mean 1.5% in r²SCAN+rVV10, but was always lower in rev-vdW-DF2: by 4 to 7% for compounds with carbon, and by up to 18% for halides.", "In small crystals, 680 eV (six tested) or finer grids (five) moved the static energies by 0.6% at most. Another 3 Å on the least vacuum and the mesh's least repeat (eleven) moved them by up to 0.3%, or 2% in SbI3. A larger cell for the vibrations moved six crystals' entropies by up to 1.6%, and their lowest optical modes by up to 7%, but in 39 whose first cell had forces of over 0.04 eV/Å it moved the entropy by up to 6%, and in 17 of those a low mode by 10 to 58%. ", "For a random 30 early molecules of over 35 atoms, a longer search of the gas's shapes, from another seed, gained at most 0.6 kJ/mol (0.3% of the static energy). "], "spin": {"net_unpaired_electrons": "2", "about": "The lowest that was found in r²SCAN, for the molecule in its starting shape. It's held in both phases, with the crystal's molecules parallel.", "others_in_kJ_per_mol_above_it": {"0": 119, "4": 144}}, "sublimation": [{"change": "Cr(tBu-dad)2, crystal → Cr(tBu-dad)2, gas", "static_energy_kJ_per_mol": {"rev-vdW-DF2": 128.3, "r²SCAN-D4": 113.5, "r²SCAN+rVV10": 132.4, "PBE0-D4": 106.5, "range": "25.9 kJ/mol, 22% of their mean size"}, "enthalpy_at_298_K_kJ_per_mol_guessed_as_2RT_less": {"rev-vdW-DF2": 123.4, "r²SCAN-D4": 108.5, "r²SCAN+rVV10": 127.5, "PBE0-D4": 101.5, "range": "26.0 kJ/mol, 23% of their mean size"}}], "parts_of_the_first_static_energy_kJ_per_mol": {"parting_the_rigid_molecules_in_rev-vdW-DF2": 133.7, "their_relaxing_in_the_gas_in_rev-vdW-DF2": -5.3, "the_D4_term_of_r²SCAN-D4": 83.0, "the_D4_term_of_PBE0-D4": 127.5}, "in_rev-vdW-DF2": {"mean_bonds_Å": {"measured": {"Cr–N": 1.931, "Cr–C": 2.346}, "relaxed_crystal": {"Cr–N": 1.916, "Cr–C": 2.337}, "gas": {"Cr–N": 1.911, "Cr–C": 2.346}}, "crystal": {"density_g_per_cm3": 1.171, "short_contacts_between_molecules_Å": {"H···H": 2.16, "C···C": 3.3, "C···H": 2.76}, "space_group": "P-1", "hall_symbol": "-P 1", "cell_Å_and_degrees": [11.175, 13.922, 14.315, 87.402, 82.38, 88.48], "fractional_sites": "Cr 0.1682 0.8166 0.2142; Cr 0.5325 0.7065 0.6981; N 0.0467 0.7330 0.1822; N 0.1539 0.7381 0.3282; N 0.3255 0.8368 0.1468; N 0.1385 0.9497 0.2330; N 0.5120 0.8325 0.7473; N 0.6515 0.6920 0.7848; N 0.5765 0.7035 0.5644; N 0.3920 0.6318 0.6943; C 0.0068 0.6685 0.2552; C 0.0650 0.6710 0.3332; C 0.8515 0.7519 0.1176; C 0.0082 0.6288 0.0542; C 0.0425 0.8043 0.0218; C 0.3138 0.8233 0.3911; C 0.2896 0.6474 0.4268; C 0.1356 0.7660 0.5000; C 0.3959 0.7354 0.0113; C 0.5369 0.8483 0.0742; C 0.4631 0.7012 0.1687; C 0.1243 0.0680 0.3547; C 0.9553 0.9539 0.3455; C 0.9945 0.0900 0.2259; C 0.9877 0.7292 0.0955; C 0.2219 0.7431 0.4103; C 0.4295 0.7813 0.0998; C 0.0534 0.0152 0.2883; C 0.2800 0.9133 0.0980; C 0.1866 0.9715 0.1420; C 0.5882 0.8497 0.8124; C 0.6626 0.7744 0.8326; C 0.3381 0.9345 0.8119; C 0.3588 0.8831 0.6452; C 0.4993 0.0035 0.6905; C 0.7130 0.5260 0.7454; C 0.8624 0.6345 0.7960; C 0.6894 0.5732 0.9127; C 0.6683 0.8516 0.4981; C 0.6475 0.7155 0.3935; C 0.7968 0.7030 0.5112; C 0.2223 0.6766 0.8104; C 0.1956 0.5581 0.6892; C 0.3175 0.5129 0.8217; C 0.4283 0.9124 0.7241; C 0.7280 0.6081 0.8096; C 0.6721 0.7422 0.4921; C 0.2831 0.5944 0.7534; C 0.5552 0.6070 0.5701; C 0.4614 0.5707 0.6359; H 0.9333 0.6199 0.2501; H 0.0439 0.6231 0.3955; H 0.8051 0.6987 0.1682; H 0.8088 0.7521 0.0524; H 0.8368 0.8236 0.1476; H 0.1057 0.6134 0.0369; H 0.9654 0.6250 0.9894; H 0.9700 0.5719 0.1045; H 0.0255 0.8777 0.0470; H 0.1407 0.7926 0.0047; H 0.0018 0.7992 0.9563; H 0.3757 0.8116 0.3261; H 0.3667 0.8256 0.4505; H 0.2686 0.8937 0.3822; H 0.2266 0.5874 0.4426; H 0.3416 0.6523 0.4866; H 0.3526 0.6304 0.3635; H 0.0888 0.8357 0.4906; H 0.1874 0.7705 0.5600; H 0.0669 0.7105 0.5182; H 0.3192 0.6870 0.0313; H 0.4729 0.6937 0.9765; H 0.3712 0.7901 0.9589; H 0.5159 0.9077 0.0250; H 0.6153 0.8080 0.0396; H 0.5618 0.8789 0.1384; H 0.4985 0.7307 0.2294; H 0.5333 0.6537 0.1327; H 0.3834 0.6581 0.1948; H 0.1602 0.0170 0.4057; H 0.0654 0.1209 0.3946; H 0.2005 0.1061 0.3135; H 0.8985 0.9214 0.2984; H 0.8975 0.9986 0.3956; H 0.9961 0.8950 0.3851; H 0.9268 0.1323 0.2706; H 0.9481 0.0558 0.1731; H 0.0614 0.1403 0.1894; H 0.3040 0.9239 0.0214; H 0.1448 0.0258 0.0979; H 0.5894 0.9194 0.8442; H 0.7270 0.7782 0.8833; H 0.2827 0.8716 0.8356; H 0.2772 0.9949 0.7956; H 0.3858 0.9551 0.8703; H 0.4212 0.8679 0.5813; H 0.2963 0.9418 0.6278; H 0.3067 0.8179 0.6659; H 0.5553 0.0265 0.7428; H 0.4359 0.0631 0.6773; H 0.5589 0.9914 0.6244; H 0.6182 0.5038 0.7531; H 0.7693 0.4633 0.7631; H 0.7413 0.5476 0.6710; H 0.8906 0.6616 0.7230; H 0.9178 0.5699 0.8097; H 0.8821 0.6899 0.8441; H 0.6987 0.6299 0.9624; H 0.7456 0.5107 0.9313; H 0.5942 0.5513 0.9223; H 0.5824 0.8821 0.4793; H 0.7427 0.8836 0.4495; H 0.6773 0.8712 0.5704; H 0.6524 0.6371 0.3859; H 0.7155 0.7480 0.3392; H 0.5571 0.7416 0.3805; H 0.8139 0.7224 0.5819; H 0.8677 0.7332 0.4580; H 0.8031 0.6239 0.5074; H 0.2865 0.7077 0.8521; H 0.1442 0.6501 0.8589; H 0.1898 0.7337 0.7638; H 0.1734 0.6158 0.6388; H 0.1109 0.5351 0.7317; H 0.2345 0.4966 0.6488; H 0.3578 0.4504 0.7837; H 0.2369 0.4881 0.8687; H 0.3829 0.5386 0.8658; H 0.6176 0.5551 0.5326; H 0.4555 0.4922 0.6465"}, "gas": {"Cr(tBu-dad)2": {"search": "The learned potential OrbMol-v2 relaxed 32 shaken starts, with any groups turned, and no other isomer tried. DFT relaxed the shape that it has in the crystal's start, and the potential's lowest. They ended within 0.3 kJ/mol.", "ligand_atoms_at_bonding_distance": "Cr has 2 C and 4 N", "dipole_D_in_r²SCAN": 1.62, "structure_Å": "Cr 0.025 -0.045 -0.032; N 1.505 1.088 -0.503; N -0.569 1.499 0.918; N -1.213 -0.793 -1.277; N 0.165 -1.655 0.982; C 1.400 2.351 0.042; C 0.288 2.570 0.804; C 3.981 0.993 -0.494; C 2.730 1.775 -2.545; C 2.656 -0.618 -1.856; C -2.614 0.385 1.741; C -2.661 2.815 1.151; C -1.418 2.038 3.188; C -1.120 -0.251 -3.700; C -3.092 -1.474 -2.699; C -2.674 0.940 -2.153; C 0.142 -3.495 2.604; C 0.657 -1.142 3.307; C 2.327 -2.406 1.951; C 2.704 0.820 -1.337; C -1.797 1.682 1.737; C -2.014 -0.406 -2.456; C 0.824 -2.180 2.196; C -0.472 -1.945 -1.316; C 0.222 -2.378 -0.179; H 2.160 3.113 -0.131; H 0.079 3.521 1.294; H 4.086 2.022 -0.120; H 4.873 0.757 -1.096; H 3.957 0.316 0.374; H 1.813 1.656 -3.142; H 3.597 1.555 -3.189; H 2.798 2.827 -2.231; H 2.648 -1.339 -1.025; H 1.763 -0.786 -2.476; H 3.544 -0.821 -2.475; H -2.913 0.098 0.723; H -3.522 0.523 2.348; H -2.035 -0.450 2.161; H -2.128 3.777 1.166; H -3.583 2.930 1.742; H -2.939 2.595 0.111; H -0.792 1.253 3.632; H -2.329 2.146 3.799; H -0.864 2.987 3.238; H -0.344 0.507 -3.512; H -1.723 0.073 -4.563; H -0.627 -1.196 -3.977; H -2.641 -2.449 -2.938; H -3.741 -1.181 -3.538; H -3.715 -1.597 -1.800; H -3.377 0.847 -1.313; H -3.231 1.299 -3.032; H -1.911 1.688 -1.886; H -0.936 -3.334 2.757; H 0.576 -3.879 3.540; H 0.266 -4.266 1.827; H 1.060 -0.169 2.984; H 1.189 -1.464 4.215; H -0.406 -1.010 3.558; H 2.813 -2.761 2.873; H 2.804 -1.460 1.648; H 2.511 -3.157 1.168; H -0.265 -2.459 -2.263; H 0.931 -3.206 -0.302"}}}, "run_times": ["r²SCAN single point on a molecule, to choose its spin, in VASP, 3 runs (65 atoms): 151 to 355 s each on 16 vCPUs (AMD EPYC, Intel Xeon).", "rev-vdW-DF2 relaxation of a crystal and its cell in VASP (260 atoms): 2,957 s on 32 vCPUs (AMD EPYC).", "single points on a crystal, up to r²SCAN+rVV10, in VASP (260 atoms): 4,730 s on 32 vCPUs (AMD EPYC).", "single points on a crystal, up to PBE0, in VASP (260 atoms): 45,299 s on 32 vCPUs (AMD EPYC).", "rev-vdW-DF2 single point on a molecule in its crystal's shape, in VASP, 2 runs (65 atoms): 540 to 612 s each on 16 vCPUs (AMD EPYC).", "a search of a molecule's shapes, with the learned potential OrbMol-v2 (65 atoms): 259 s on 8 vCPUs (AMD EPYC).", "rev-vdW-DF2 relaxation of a molecule in VASP, 2 runs (65 atoms): 1,869 to 2,479 s each on 16 vCPUs (AMD EPYC).", "single points on a molecule, up to r²SCAN+rVV10, in VASP (65 atoms): 2,166 s on 16 vCPUs (AMD EPYC).", "single points on a molecule, up to PBE0, in VASP (65 atoms): 2,375 s on 16 vCPUs (AMD EPYC)."]}